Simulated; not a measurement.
{"formula": "HfFePt2", "space_group": "P4/mmm", "property": "electric field gradients and quadrupole couplings", "method": {"name": "r²SCAN", "program": "dft", "known_error": "These runs use the DFT code's usual PAW data, as the ground state did."}, "notes": ["The gradients are for atoms at rest. Vzz is the tensor's principal value of largest size. A coupling is the size of eQVzz/h, for the isotope's tabulated quadrupole moment Q (Stone, IAEA, INDC(NDS)-0833, 2021).", "Spin–orbit coupling is left out, which can move the gradients at and beside Hf and Pt. In our tests it moved some heavy elements' by next to nothing, and Bi's in Bi₂Se₃ by over half.", "We haven't compared a gradient at Pt with measurement, so the known error doesn't cover it.", "The gradients are those of the magnetic state, whose order, uneven filling of the orbitals or slight distortion can give a site a gradient or an asymmetry that the structure's symmetry forbids. Where it makes a site's atoms differ, the largest is given. An NQR line leaves out the hyperfine field of that order, which would split it.", "The remaining notes are on the crystal's structure and ground state.", "r²SCAN puts the magnetic metals Cr, Fe and Co too low in energy beside many of their compounds, so one that has been made can seem unstable, most of all where that element is among its competing phases.", "r²SCAN can give a metal moments that are too large, or that the real one lacks, and can choose the wrong order."], "caution": "Some of these results are doubtful; see the notes after them.", "structure": {"cell": {"a": 3.952, "c": 3.952}, "sites": [["Hf", "1a", 0, 0, 0], ["Fe", "1c", 0.5, 0.5, 0], ["Pt", "2e", 0, 0.5, 0.5]], "relaxed_in": "r²SCAN", "starting_structure": "a calculated one from the Alexandria database"}, "values": {"sites": {"Hf": {"Vzz_1e21_V_per_m2": -4.73, "asymmetry": 0.0, "isotope": "177Hf", "quadrupole_coupling_size_MHz": 385, "highest_NQR_line_MHz": 82.6}, "Fe": {"Vzz_1e21_V_per_m2": 6.17, "asymmetry": 0.0}, "Pt": {"Vzz_1e21_V_per_m2": 4.45, "asymmetry": 0.99}}}, "ground_state": {"method": "r²SCAN", "program": "dft", "energy_above_hull_meV_per_atom": 74, "magnetic_order": "ferromagnetic"}, "notes_on_the_results": {"notes": ["By Löwdin's projections in the DFT code, Pt's d orbitals hold 8.94 electrons, and dxy + dx²−y² − (dxz + dyz)/2 − dz² is 0.00, with z along the axis of Vzz. These counts move charge from anions to cations, so they compare only between sites with like neighbours, and to about 0.03 electron. A positive imbalance makes Vzz more positive, but uneven p orbitals, which aren't counted, often outweigh it.", "The gradient at Pt is what is left of large parts that cancel.", "At Hf and Fe, a coarser mesh of k-points may change the gradient by up to a quarter, or by 0.04 × 10²¹ V/m² where it is small.", "Where the asymmetry is near 1, Vzz's sign and axis say little."]}, "run_times": {"this_property": ["r²SCAN single point with electric field gradients (4 atoms, 15,680 k-points, spin-polarised): 80 s on 16 vCPUs (Intel Xeon).", "r²SCAN single point with electric field gradients on a coarser k-mesh as a check (4 atoms, 6,300 k-points, spin-polarised): 2.0 min on 4 vCPUs (Intel Xeon).", "r²SCAN single point (4 atoms, 3,456 k-points, spin-polarised): 67 s on 4 vCPUs (AMD EPYC).", "Together these used 34 vCPU-minutes."]}}